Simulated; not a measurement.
{"formula": "HfMo2O8", "space_group": "P-31c", "property": "point defect", "of": {"defect": "Ni on Hf's site", "site": ["Hf", "2b", 0, 0, 0]}, "method": {"name": "r²SCAN+rVV10 supercell at one k-point, searched from several starting structures in PBEsol, corrected for its size, and set against HSE06's band edges", "program": "VASP 6.6.1, with our DFT code for the band edges and the permittivity, and pydefect 0.10.1 for the correction", "known_error": "Twenty-nine levels of Ti to Cu, nearly all in tetrahedral semiconductors, were 0.2 eV from measured ones on average, but both in gaps of over 3.5 eV were 0.8 too high; formation energies were 0.5 eV off for Schottky and Frenkel pairs, nearly all in halides, and a like calculation of neutral oxygen vacancies was 0.8 eV off."}, "notes": ["Charges from +4 to −4 were calculated, in a supercell of 66 atoms whose images lie 10.1 Å apart. There, at one mean-value k-point, away from Γ, VASP relaxed 47 defect structures with PBEsol, and then, with r²SCAN+rVV10, the best at each charge that the defect held. A relaxation stops, often at its first step in the second functional, once it is predicted to gain under 4 meV more in the first or 8 meV in the second, and that gain is counted. One that runs out of steps may have up to 50 meV left. The size correction (after Kumagai and Oba) uses a static permittivity of 7.2 to 13.3 by axis. Of two sites it is on the one that is lowest at a charge of −2, by 0.28 eV in PBEsol. Its other charges were started only there, and on another site its levels may differ.", "Only the nearest neighbours are listed, so longer bonds may be left out.", "The remaining notes are on the crystal's structure and ground state.", "A real form can lie above another if it is made at high pressure or temperature. DFT can also misrank two forms, as r²SCAN puts rutile above anatase, and hcp Co above bcc.", "In a wide-gap oxide of Ti, V, Nb, Ta, Mo or W, the gap in r²SCAN+rVV10 is typically 0 to 15% below the measured edge of absorption, by our tests."], "caution": "Some of these results are doubtful; see the notes after them.", "structure": {"cell": {"a": 10.069, "c": 11.401}, "sites": [["Hf", "2b", 0, 0, 0], ["Hf", "4f", "1/3", "2/3", 0.0296], ["Mo", "12i", 0.0166, 0.3429, 0.6529], ["O", "12i", 0.0052, 0.1693, 0.1047], ["O", "12i", 0.0514, 0.3643, 0.8001], ["O", "12i", 0.1634, 0.4966, 0.1307], ["O", "12i", 0.1618, 0.5008, 0.5721]], "relaxed_in": "r²SCAN+rVV10", "starting_structure": "a calculated one from the Materials Project"}, "values": {"stable_charges": null, "transition_levels": null}, "ground_state": {"method": "r²SCAN+rVV10", "program": "our DFT code", "energy_above_hull_meV_per_atom": 22, "magnetic_order": "none"}, "notes_on_the_results": {"notes": ["The band edges are HSE06's, by our DFT code, 4.7 eV apart. Aligned by the mean electrostatic potential, HSE06's valence-band top lies 0.67 eV below r²SCAN+rVV10's, and its conduction-band bottom 0.38 eV above r²SCAN+rVV10's, whose gap is 3.62 eV with the supercell's settings. These values leave out spin–orbit coupling, which narrows the ground state's gap by 0.07 eV. Unless it is said below, a deep level stays put while those edges move, so its depth changes by that edge's shift.", "The defect's levels aren't settled, since at a charge of −4 a run didn't finish or didn't settle, and at a charge of +3 the whole cell rearranged. Started from the same rearrangement, the perfect supercell gains nothing that matters in PBEsol, so the rearrangement is the defect's own, and reaches too far for this cell.", "The study goes on without counting those runs of the defect, so none of the numbers below is settled. That leaves no calculated state at a charge of −4, though one there may be stable. It may lie far lower, so any formation energy below may be far too high, and any charge beyond those that were calculated is a guess. As the Fermi level rises through the gap, the defect's charge goes from +4 to 0, then −1, then −2. (+4/0) lies 0.86 eV above the valence-band top and 3.81 eV below the conduction-band bottom. It takes more than one electron at once (negative U), and there the charge +3 lies 0.00 eV higher, +2 lies 0.49 eV higher and +1 lies 0.95 eV higher. (0/−1) lies 1.71 eV above the valence-band top and 2.95 eV below the conduction-band bottom. (−1/−2) lies 2.13 eV above the valence-band top and 2.53 eV below the conduction-band bottom.", "At a charge of −2, with two unpaired electrons and 84% of the atoms' spin on one Ni, it has 6 O at 2.00 Å, where Hf had 6 O at 2.06 Å. At a charge of −1, with one unpaired electron and 75% of the atoms' spin on one Ni, it has 6 O at 1.85 to 2.03 Å, where Hf had 6 O at 2.06 Å. At a charge of 0, it has 6 O at 1.86 Å, where Hf had 6 O at 2.06 Å. At a charge of +4, with two unpaired electrons and 80% of the atoms' spin on eight O, it has 6 O at 1.86 Å, where Hf had 6 O at 2.06 Å.", "Formation energy, not settled: 2.90 eV with the Fermi level in mid-gap (0.29 eV at the valence-band top and −1.76 eV at the conduction-band bottom), under the conditions of growth that favour the defect most, with chemical potentials, counted from the elements at 0 K, of −1.82 eV for Ni and −9.39 eV for Hf, in equilibrium with O₂ gas at 1000 K and 1 bar, solid HfO₂ from the Materials Project, solid MoO₃ and solid NiMoO₄ from the Materials Project. Where the energy is below zero, the defect would form until it had moved the Fermi level. These energies put the crystal 19 meV per atom above its competing phases of other formulas, which is within the functional's error, so it is taken as level with them, which narrows the chemical potentials' range or fixes them.", "At a charge of −1 the defect can capture an electron from the conduction-band bottom, which frees 2.53 eV. Its luminescence isn't settled, since its levels aren't, so these numbers are only for information. The atoms then move, by 3.2 amu^½ Å in mass-weighted distance, and give 0.92 eV to phonons, so the emission peaks at 1.62 eV. Of that relaxation, 0.32 eV is the correction for the cell's size, mostly for the ions' polarisation beyond it. The motion and its forces are only those within the cell. By the forces that set off that motion, the phonons' mean energy is 82 meV, and so the Huang–Rhys factor is 11. That makes the band 0.64 eV wide at half its height in the cold, and 0.67 eV at 300 K. The two states' parabolas cross 0.71 eV up, which is the classical barrier to capture without light. Any error in HSE06's gap passes into these energies.", "At a charge of +4, +3, +1 and −4 at least one starting structure didn't settle, or rearranged the whole cell, and is left out. Where Ni has a partly filled d or f shell, its levels are less sure, since r²SCAN misplaces such a shell. The spin isn't settled, since with four unpaired electrons the charge of +4 lies only about 0.01 eV higher than with two.", "These further numbers aren't settled. Another state at a charge of +3 isn't counted, since the whole cell rearranged. If it is counted, then by r²SCAN+rVV10's own states, at +4, +3, +2, +1, 0, −1 and −2, (+4/+3) lies 0.57 eV above the valence-band top, and (+3/0) lies 0.95 eV above the valence-band top.", "The remaining notes are on the crystal's structure and ground state.", "The crystal lies 22 meV per atom above another structure of this formula, one from the Materials Project in space group C2/c."]}, "run_times": {"this_property": ["Our DFT code, r²SCAN single point (66 atoms, 12 k-points): 25 s on 4 vCPUs (AMD EPYC).", "Our DFT code, r²SCAN single point (66 atoms, 4×4×4 k-mesh): 26 s on 16 vCPUs (AMD EPYC).", "Our DFT code, r²SCAN single point with band energies, 3 runs (66 atoms): from 20 s (12 k-points, bands at 10 k-points) to 33 s (12 k-points, bands at 13 k-points) on 16 vCPUs (AMD EPYC), summing to 75 s.", "Our DFT code, HSE06 single point with band energies (66 atoms, 2×2×2 k-mesh, bands at 1 k-point): 5.0 min on 32 vCPUs (AMD EPYC).", "Our DFT code, r²SCAN DFPT Γ-point phonons, permittivity and Born charges with their ground state (66 atoms, 12 k-points, further k-points of its own for the field's response): 7.9 min on 16 vCPUs (AMD EPYC).", "pydefect, finite-size charge corrections, 56 runs: 2 to 3 s each on 4 vCPUs, summing to 2.3 min.", "Its runs, timed or not, include those on the perfect crystal, and any on an element, but not those behind its hull of competing phases."]}}